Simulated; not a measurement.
{"formula": "Ca2Pd2In", "space_group": "Cmmm", "property": "plasma frequency and Fermi velocity", "method": {"name": "r²SCAN", "program": "The DFT code and BoltzTraP2 26.3.1", "known_error": "In our tests on 28 metals, its plasma frequencies missed the measured ones by 13% in the median and were mostly too high, most of all in the magnets Fe and FeSn, at 1.7 and 2.6 times the measured."}, "notes": ["BoltzTraP2 interpolated the bands from 774 irreducible k-points. The sums over the Fermi surface are at 300 K, without spin–orbit coupling. The plasma frequency is Drude's, unscreened. All electrons are taken to have one mean free path λ, which isn't calculated. Correlations that make electrons heavier are left out."], "structure": {"cell": {"a": 4.201, "b": 14.316, "c": 3.933}, "sites": [["Ca", "4i", 0, 0.1398, 0], ["Pd", "4j", 0, 0.312, 0.5], ["In", "2c", 0.5, 0, 0.5]], "relaxed_in": "r²SCAN", "starting_structure": "a calculated one from the Alexandria database"}, "values": {"plasma_frequency_eV": 5.28, "rms_fermi_velocity_1e5_m_per_s": 7.74, "resistivity_times_mean_free_path_1e-16_ohm_m2": 14.3, "lowest_plasma_frequency_eV": 4.73, "highest_plasma_frequency_eV": 6.14, "resistivity_times_mean_free_path_along_best_axis_1e-16_ohm_m2": 10.5, "resistivity_times_mean_free_path_along_worst_axis_1e-16_ohm_m2": 18.8}, "ground_state": {"method": "r²SCAN", "program": "dft", "energy_above_hull_meV_per_atom": 71, "magnetic_order": "none"}, "notes_on_the_results": {"notes": ["The plasma frequency is 6.14 eV along b, 4.83 along a and 4.73 along c, with a root mean square of 5.28. On their own k-mesh, these sums have 0.42 states per eV and atom at the Fermi level.", "The resistivity times λ is 10.5 × 10⁻¹⁶ Ω m² along b, 16.2 along a and 18.8 along c, with a harmonic mean of 14.3.", "The remaining notes are on the crystal's structure and ground state.", "The crystal lies 71 meV per atom above another structure of this formula, one from the Materials Project in space group C2/c."]}, "run_times": {"this_property": ["r²SCAN single point with band energies, 4 runs (5 atoms, 384 k-points): from 18 s (bands at 132 k-points) to 30 s (bands at 320 k-points) on 4 vCPUs (Intel Xeon), summing to 99 s.", "r²SCAN single point with band energies (5 atoms, 384 k-points, bands at 774 k-points): 12 s on 16 vCPUs (Intel Xeon).", "BoltzTraP2, band interpolation and Boltzmann transport, 3 runs (5 atoms, 3 bands): from 12 s (132 irreducible k-points) to 14 s (774 irreducible k-points) on 4 vCPUs (AMD EPYC), summing to 39 s.", "Together these used 12 vCPU-minutes."]}}